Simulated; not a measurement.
{"formula": "GaZrBr7", "space_group": "Pc", "property": "band gap under pressure", "method": {"name": "r²SCAN+rVV10, from cells of slightly less and more volume with the shape and atoms relaxed, at 0 K", "program": "dft", "known_error": "In our tests of r²SCAN on nine mostly stiff crystals without moments, the gap's dE/d ln V was on average 1.0 eV from the measured one and its dE/dP 7 meV per GPa, though a soft crystal's error per GPa can be many times that."}, "notes": ["Its molecules, chains or layers are only weakly bound to one another, so the modulus, and any slope per GPa, is rough.", "The remaining notes are on the crystal's structure and ground state.", "The gap of a halide in r²SCAN+rVV10 is typically 25 to 35% too narrow, by our tests."], "caution": "The crystal's structure or ground state is in some doubt; see the notes after the results.", "structure": {"cell": {"a": 6.729, "b": 6.235, "c": 15.298, "beta": 89.42}, "sites": [["Ga", "2a", 0, -0.1065, 0], ["Zr", "2a", 0.2104, 0.3092, 0.1506], ["Br", "2a", 0.0172, 0.484, 0.5025], ["Br", "2a", 0.0088, 0.466, 0.7512], ["Br", "2a", 0.3234, 0.048, 0.0055], ["Br", "2a", 0.3542, 0.0488, 0.2552], ["Br", "2a", 0.506, 0.4618, 0.6206], ["Br", "2a", 0.8196, -0.0078, 0.8822], ["Br", "2a", 0.8679, 0.0438, 0.131]], "relaxed_in": "r²SCAN+rVV10", "starting_structure": "a calculated one from the Open Quantum Materials Database"}, "values": {"gap_slope_with_pressure_meV_per_GPa": -113, "gap_slope_with_log_volume_eV": 1.03, "least_direct_gap_slope_with_log_volume_eV": 1.03, "hydrostatic_bulk_modulus_GPa": 9.1}, "ground_state": {"method": "r²SCAN+rVV10", "program": "dft", "energy_above_hull_meV_per_atom": 29, "band_gap_eV": 3.33, "magnetic_order": "none"}, "notes_on_the_results": {"notes": ["With 2% less and more volume (steps of 0.02 in ln V), and the shape and atoms relaxed, the pressure changes by +0.20 and −0.17 GPa, which is a bulk modulus of 9.1 GPa. Each 1% of volume changes a by 0.44%, b by 0.20% and c by 0.35%, and the angles too.", "The r²SCAN+rVV10 gap changes by −21 meV when squeezed and by +21 meV when stretched, so dE/d ln V is 1.03 eV and dE/dP is −113.2 meV per GPa.", "The gap stays direct, so the least direct gap has nearly the same slope.", "The remaining notes are on the crystal's structure and ground state.", "The crystal's relaxation moved far from the starting structure."]}, "run_times": {"this_property": ["r²SCAN+rVV10 relaxation in a fixed cell, 7 runs (18 atoms, 60 k-points): from 10 s (1 step) to 67 s (5 steps) on 16 vCPUs, summing to 4.6 min.", "r²SCAN+rVV10 single point with band energies, 3 runs (18 atoms, 18 k-points, bands at 28 k-points): 18 to 44 s each on 16 vCPUs (Intel Xeon), summing to 82 s.", "Together these used 96 vCPU-minutes."]}}